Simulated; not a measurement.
{"formula": "Sc3CuSi3", "space_group": "C2/m", "property": "relaxed structure and formation energy", "method": {"name": "r²SCAN", "program": "dft", "known_error": "On alloys and other crystals with few anions or none in our tests, it missed measured formation enthalpies by 0.05 eV per atom and volumes by 1.5% on average. Its competing phases and elements may have used any of our builds. Put on one zero, their energies agreed within 0.13 meV per atom in nine of ten, but about one magnetic run in fifty ended in another state."}, "notes": ["A learned potential took the relaxation's first steps, and DFT finished it. No distortion of lower symmetry was looked for, except any that an order of spins or orbitals brings, so the crystal may be unstable against one.", "The hull is built from a list of measured and predicted phases of these elements, in the same method. Most of those were relaxed by a learned potential and then loosely by DFT, which in a few left the potential's cell as it was.", "In our tests the cohesive energies of 22 transition metals missed by 0.4 eV per atom on average, and a compound carries its elements' errors in proportion.", "The states at the Fermi level are averaged over about 0.1 eV.", "A label such as Sc1 counts that element's sites, in the structure's order.", "The formation energy is relative to hcp Sc (ferromagnetic in r²SCAN, unlike the real metal; the moments lower that metal by about 40 meV per Sc atom), fcc Cu and diamond Si.", "Our list of phases has no other structure of this formula, so none was compared."], "structure": {"cell": {"a": 9.844, "b": 4, "c": 12.867, "beta": 110.26}, "sites": [["Sc", "4i", 0.0279, 0, 0.3785], ["Sc", "4i", 0.1026, 0, 0.9233], ["Sc", "4i", 0.2413, 0, 0.2229], ["Cu", "4i", 0.2582, 0, 0.6015], ["Si", "4i", 0.3699, 0, 0.4528], ["Si", "4i", 0.3834, 0, 0.9241], ["Si", "4i", 0.4673, 0, 0.7679]], "relaxed_in": "r²SCAN", "before_relaxation": {"source": "a calculated one from the Alexandria database", "space_group": "C2/m", "cell": {"a": 9.891, "b": 4.012, "c": 12.879, "beta": 110.13}, "sites": [["Sc", "4i", 0.0264, 0, 0.3777], ["Sc", "4i", 0.1028, 0, 0.9229], ["Sc", "4i", 0.2409, 0, 0.2228], ["Cu", "4i", 0.2589, 0, 0.6014], ["Si", "4i", 0.3709, 0, 0.4525], ["Si", "4i", 0.3835, 0, 0.9245], ["Si", "4i", 0.4691, 0, 0.7686]]}}, "values": {"formation_energy_eV_per_atom": -0.782, "energy_above_hull_meV_per_atom": 13, "cohesive_energy_eV_per_atom": 5.07, "band_gap_eV": 0.0, "states_at_fermi_level_per_eV_per_atom": 0.45, "unenhanced_sommerfeld_coefficient_mJ_per_K2_per_mol_of_atoms": 1.05, "density_g_per_cm3": 3.95, "volume_Å3_per_atom": 16.98, "magnetic_order": "none", "dimensions_of_bonding": 3, "is_polar": false, "nearest_neighbours_Å": {"Cu–Si": 2.34, "Si–Si": 2.42, "Sc–Si": 2.73}, "neighbours": {"Sc1": "7 Si at 2.76 to 3.17 Å, 4 Cu (2 at 2.85, 1 at 2.92 and 1 at 2.98 Å) and 5 Sc at 3.36 to 3.64 Å", "Sc2": "7 Si at 2.76 to 2.94 Å and 8 Sc at 3.25 to 3.64 Å", "Sc3": "6 Si at 2.73 to 2.90 Å, 2 Cu at 3.02 Å and 7 Sc at 3.25 to 3.62 Å", "Cu": "4 Si (2 at 2.34, 1 at 2.40 and 1 at 2.52 Å) and 6 Sc at 2.85 to 3.02 Å", "Si1": "3 Cu (2 at 2.34 and 1 at 2.52 Å), 1 Si at 2.42 Å and 6 Sc at 2.79 to 3.17 Å", "Si2": "2 Si at 2.42 and 2.45 Å (100° apart) and 7 Sc at 2.73 to 2.94 Å", "Si3": "1 Cu at 2.40 Å, 1 Si at 2.42 Å (Cu–Si–Si 108°) and 7 Sc at 2.76 to 2.90 Å"}, "shortest_distances_of_other_pairs_Å": {"Cu–Cu": 3.25}, "lowest_mixture_of_other_formulas": [{"formula": "ScSi", "space_group": "Cmcm", "share_of_atoms": 0.571, "formation_energy_eV_per_atom": -0.87, "structure_is_from": "the Materials Project"}, {"formula": "ScCuSi", "space_group": "P-62m", "share_of_atoms": 0.429, "formation_energy_eV_per_atom": -0.696, "structure_is_from": "the Materials Project"}], "energy_above_that_mixture_meV_per_atom": 13}, "notes_on_the_results": {"notes": ["The relaxed crystal is itself among the listed phases, one from Alexandria.", "No lower state came from starting with parallel or opposed spins."]}, "run_times": {"relaxation_and_ground_state": ["The learned potential PET-MAD, first guess at the structure, which DFT may not use (14 atoms): 23 s on 4 vCPUs (AMD EPYC).", "r²SCAN single point, 3 runs (14 atoms): from 13 s (144 k-points, light settings) to 32 s (36 k-points, spin-polarised) on 4 vCPUs (AMD EPYC), summing to 65 s.", "r²SCAN single point, 9 runs: from 10 s (14 atoms, 144 k-points, spin-polarised, light settings) to 40 s (28 atoms, 72 k-points, spin-polarised, light settings) on 16 vCPUs (AMD EPYC), summing to 3.2 min.", "r²SCAN relaxation (14 atoms, 189 k-points, 5 steps): 18 s on 16 vCPUs (AMD EPYC).", "r²SCAN single point with band energies (14 atoms, 225 k-points, bands at 294 k-points): 23 s on 16 vCPUs (AMD EPYC).", "Together these used 69 vCPU-minutes."]}}